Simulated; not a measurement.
{"formula": "SiSe2", "space_group": "P2_1/c", "property": "band gap under pressure", "method": {"name": "r²SCAN+rVV10, from cells of slightly less and more volume with the shape and atoms relaxed, at 0 K", "program": "dft", "known_error": "In our tests of r²SCAN on nine mostly stiff crystals without moments, the gap's dE/d ln V was on average 1.0 eV from the measured one and its dE/dP 7 meV per GPa, though a soft crystal's error per GPa can be many times that."}, "notes": ["Its molecules, chains or layers are only weakly bound to one another, so the modulus, and any slope per GPa, is rough.", "The remaining notes are on the crystal's structure and ground state.", "The gap in r²SCAN+rVV10 is typically 20 to 30% too narrow, by our tests."], "values": {"gap_slope_with_pressure_meV_per_GPa": -92.9, "gap_slope_with_log_volume_eV": 1.36, "least_direct_gap_slope_with_log_volume_eV": 1.42, "hydrostatic_bulk_modulus_GPa": 14.6}, "structure": {"cell": {"a": 6.302, "b": 16.984, "c": 6.173, "beta": 100.23}, "sites": [["Si", "4e", 0.1231, 0.0644, 0.1221], ["Si", "4e", 0.3649, 0.1951, 0.3578], ["Se", "4e", 0.0084, 0.0488, 0.7524], ["Se", "4e", -0.0024, 0.6809, 0.2584], ["Se", "4e", 0.4929, 0.1918, 0.7288], ["Se", "4e", 0.4856, 0.0778, 0.2434]], "relaxed_in": "r²SCAN+rVV10", "starting_structure": "a calculated one from the Materials Cloud three-dimensional crystals database, as copied in the data set Massive Atomic Diversity"}, "ground_state": {"method": "r²SCAN+rVV10", "program": "dft", "energy_above_hull_meV_per_atom": 0, "band_gap_eV": 2.64, "magnetic_order": "none"}, "notes_on_the_results": {"notes": ["With 2% less and more volume (steps of 0.02 in ln V), and the shape and atoms relaxed, the pressure changes by +0.31 and −0.27 GPa, which is a bulk modulus of 14.6 GPa. Each 1% of volume changes a by 0.42%, b by 0.38% and c by 0.19%, and the angles too.", "The r²SCAN+rVV10 gap changes by −28 meV when squeezed and by +26 meV when stretched, so dE/d ln V is 1.36 eV and dE/dP is −92.9 meV per GPa.", "The least direct gap changes by −29 meV when squeezed and by +28 meV when stretched, so its dE/d ln V is 1.42 eV and its dE/dP is −96.9 meV per GPa."]}, "run_times": {"this_property": ["r²SCAN+rVV10 relaxation in a fixed cell, 9 runs (24 atoms, 64 k-points): from 16 s (1 step) to 70 s (6 steps) on 16 vCPUs (AMD EPYC), summing to 6.3 min.", "r²SCAN+rVV10 single point with band energies, 3 runs (24 atoms, 16 k-points, bands at 49 k-points): 20 to 22 s each on 16 vCPUs (AMD EPYC), summing to 62 s.", "Together these used 1.9 vCPU-hours."]}}